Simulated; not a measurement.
{"formula": "BiFeOTe2", "space_group": "P1", "property": "electric field gradients and quadrupole couplings", "method": {"name": "r²SCAN", "program": "dft", "known_error": "In our tests on 74 crystals, none a known magnet or with a U, 83 quadrupole couplings lay typically 10% from the measured ones, but small ones can be far off, and in four salts with nearly degenerate d orbitals Fe's Mössbauer splittings were mostly 1.6 to 3 times too large."}, "notes": ["The gradients are for atoms at rest. Vzz is the tensor's principal value of largest size. A coupling is the size of eQVzz/h, for the isotope's tabulated quadrupole moment Q (Stone, IAEA, INDC(NDS)-0833, 2021, and for Bi arXiv:2503.19488). A site's number counts its element's sites in the structure's order. The gradients are calculated with harder PAW data than usual, which can change the gradients at elements other than Bi by about a tenth.", "Spin–orbit coupling is left out, which can move the gradients at and beside Bi and Te. In our tests it moved some heavy elements' by next to nothing, and Bi's in Bi₂Se₃ by over half.", "The gradients are those of the magnetic state, whose order, uneven filling of the orbitals or slight distortion can give a site a gradient or an asymmetry that the structure's symmetry forbids. Where it makes a site's atoms differ, the largest is given. An NQR line leaves out the hyperfine field of that order, which would split it.", "The remaining notes are on the crystal's structure and ground state.", "r²SCAN can give a metal moments that are too large, or that the real one lacks, and can choose the wrong order."], "values": {"sites": {"Bi1": {"Vzz_1e21_V_per_m2": -26.6, "asymmetry": 0.23, "Vzz_axis": "at 55° to its shortest bond (to O)", "isotope": "209Bi", "quadrupole_coupling_size_MHz": 271, "highest_NQR_line_MHz": 45.0}, "Bi2": {"Vzz_1e21_V_per_m2": -28.8, "asymmetry": 0.28, "Vzz_axis": "at 58° to its shortest bond (to O)", "isotope": "209Bi", "quadrupole_coupling_size_MHz": 293, "highest_NQR_line_MHz": 48.6}, "Fe1": {"Vzz_1e21_V_per_m2": 4.1, "asymmetry": 0.57}, "Fe2": {"Vzz_1e21_V_per_m2": 9.45, "asymmetry": 0.77}, "O1": {"Vzz_1e21_V_per_m2": -3.86, "asymmetry": 0.74, "isotope": "17O", "quadrupole_coupling_size_MHz": 2.39, "highest_NQR_line_MHz": 0.66}, "O2": {"Vzz_1e21_V_per_m2": -3.83, "asymmetry": 0.71, "isotope": "17O", "quadrupole_coupling_size_MHz": 2.37, "highest_NQR_line_MHz": 0.658}, "Te1": {"Vzz_1e21_V_per_m2": 35.6, "asymmetry": 0.45}, "Te2": {"Vzz_1e21_V_per_m2": 36.8, "asymmetry": 0.38}, "Te3": {"Vzz_1e21_V_per_m2": 16.1, "asymmetry": 0.47}, "Te4": {"Vzz_1e21_V_per_m2": 18.0, "asymmetry": 0.56}}}, "structure": {"cell": {"a": 4.001, "b": 6.114, "c": 9.897, "alpha": 90.23, "beta": 90.04, "gamma": 106.41}, "sites": [["Bi", "1a", 0, 0, 0], ["Bi", "1a", 0.3997, 0.0055, 0.3227], ["Fe", "1a", 0.2135, 0.5037, 0.1602], ["Fe", "1a", 0.7047, 0.5032, 0.663], ["O", "1a", 0.0559, 0.1792, 0.1994], ["O", "1a", 0.3499, 0.8292, 0.122], ["Te", "1a", 0.1016, 0.2195, 0.608], ["Te", "1a", 0.3033, 0.7884, 0.7162], ["Te", "1a", 0.6359, 0.3912, 0.9458], ["Te", "1a", 0.7625, 0.6172, 0.3767]], "relaxed_in": "r²SCAN", "starting_structure": "a calculated one, made by putting other elements into a structure from the Materials Project or the Crystallography Open Database and relaxing it with the learned potential PET-OMat"}, "ground_state": {"method": "r²SCAN", "program": "dft", "energy_above_hull_meV_per_atom": 271, "magnetic_order": "antiferromagnetic"}, "notes_on_the_results": {"notes": ["By Löwdin's projections, Bi1's p orbital along the axis of Vzz holds 0.78 electrons, and the two across it 0.66 each on average; Bi2's p orbital along the axis of Vzz holds 0.79 electrons, and the two across it 0.66 each on average. These counts move charge from anions to cations, so they compare only between sites with like neighbours, and to about 0.03 electron. In our tests an imbalance of under 0.2 electron followed the gradient poorly.", "At Fe1, Fe2, O1, O2, Te1, Te2, Te3 and Te4, a coarser mesh of k-points may change the gradient by up to a quarter, or by 0.04 × 10²¹ V/m² where it is small.", "The remaining notes are on the crystal's structure and ground state.", "The crystal's relaxation began in space group C2/m with 10 atoms in the primitive cell, and didn't keep that symmetry."]}, "run_times": {"this_property": ["r²SCAN single point with electric field gradients (20 atoms, 440 k-points, spin-polarised, 800 eV cutoff): 30 min on 32 vCPUs (AMD EPYC).", "r²SCAN single point with electric field gradients (20 atoms, 192 k-points, spin-polarised, 800 eV cutoff): 19 min on 16 vCPUs (AMD EPYC).", "r²SCAN single point (20 atoms, 240 k-points, spin-polarised): 13 min on 16 vCPUs (Intel Xeon).", "Together these used 24 vCPU-hours."]}}